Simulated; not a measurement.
{"formula": "C13H9AuCl3N", "space_group": "P-1", "property": "band gap", "method": {"name": "HSE06, without phonons or spin–orbit coupling, but for the values that name the coupling", "program": "dft", "known_error": ""}, "notes": ["The change that spin–orbit coupling makes to the gap is from HSE06 made self-consistent with it.", "Coordinates of k are in the reciprocal axes of the conventional cell."], "structure": {"cell": {"a": 7.557, "b": 9.228, "c": 10.576, "alpha": 68.83, "beta": 81.9, "gamma": 69.59}, "sites": [["N", "2i", 0.2161, 0.0624, 0.1819], ["H", "2i", 0.0461, 0.641, 0.8928], ["H", "2i", 0.1051, 0.6251, 0.2946], ["H", "2i", 0.14, 0.1018, 0.748], ["H", "2i", 0.1956, 0.5011, 0.1142], ["H", "2i", 0.298, 0.5346, 0.7024], ["H", "2i", 0.3587, 0.8588, 0.9047], ["H", "2i", 0.3904, 0.8823, 0.418], ["H", "2i", 0.382, 0.3931, 0.5325], ["H", "2i", 0.4347, 0.3882, 0.9332], ["Au", "2i", 0.134, 0.1768, 0.3261], ["C", "2i", 0.0041, 0.6987, 0.9699], ["C", "2i", 0.0367, 0.6912, 0.1975], ["C", "2i", 0.0873, 0.6203, 0.0943], ["C", "2i", 0.0984, 0.1584, 0.826], ["C", "2i", 0.134, 0.1445, 0.0587], ["C", "2i", 0.1858, 0.0715, 0.9542], ["C", "2i", 0.3186, 0.9155, 0.9828], ["C", "2i", 0.345, 0.9098, 0.2115], ["C", "2i", 0.3988, 0.8315, 0.1102], ["C", "2i", 0.3956, 0.4103, 0.7295], ["C", "2i", 0.4276, 0.825, 0.3406], ["C", "2i", 0.4458, 0.3305, 0.6316], ["C", "2i", 0.4708, 0.3303, 0.8559], ["Cl", "2i", 0.0343, 0.3195, 0.4737], ["Cl", "2i", 0.1506, 0.8688, 0.65], ["Cl", "2i", 0.417, 0.2271, 0.2972]], "relaxed_in": "r²SCAN+rVV10", "starting_structure": "a measured one from the Crystallography Open Database"}, "values": {"band_gap_eV": 2.07, "gap_type": "indirect", "valence_top_at": "zone-boundary point k = (0.5, 0, 0)", "conduction_bottom_at": "Γ", "least_direct_gap_eV": 2.14, "least_direct_gap_at": "zone-boundary point k = (0, 0.5, 0.5)", "band_gap_with_spin_orbit_eV": 2.14, "least_direct_gap_with_spin_orbit_eV": 2.21}, "ground_state": {"method": "r²SCAN+rVV10", "program": "dft", "energy_above_hull_meV_per_atom": 206, "band_gap_eV": 1.4, "band_gap_with_spin_orbit_eV": 1.45, "magnetic_order": "none"}, "notes_on_the_results": {"notes": ["The remaining notes are on the crystal's structure and ground state.", "Its volume ends 6% smaller than in the measured structure from which it began. The calculation leaves out thermal and zero-point expansion."]}, "run_times": {"this_property": ["HSE06 single point with band energies (54 atoms, 18 k-points, bands at 7 k-points): 39 s on 32 vCPUs (Intel Xeon).", "HSE06 single point with band energies (54 atoms, 8 k-points, bands at 2 k-points): 28 s on 16 vCPUs (Intel Xeon).", "HSE06+SOC single point with band energies (54 atoms, 8 k-points, bands at 2 k-points): 3.2 min on 32 vCPUs (Intel Xeon).", "Together these used 2.2 vCPU-hours."]}}